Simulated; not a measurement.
{"title": "The binding of Ti–O pairs in Ru", "host": {"structure": "hexagonal close-packed", "space_group": "P6_3/mmc (194)", "sites_in_the_supercell": 96, "its_shortest_side_Å": 10.8}, "method": "Plane-wave PAW DFT in VASP 6.6.1, at 0 K and with no zero-point energy, in one periodic supercell of the ideal crystal. The learned potential PET-MAD proposed starts, and r²SCAN relaxed them. PBEsol and RPBE are single points on those structures, scaled to each one's own volume, and might themselves prefer others. All three share r²SCAN's corrections for a denser k-mesh and for elastic images. Relaxations were at a fixed lattice, at 420 eV on a 3×3×2 shifted mesh. The pairs' began shaken, and any symmetry that they nearly ended with was then made exact. The guests' values are from final single points at 500 eV, on a 4×4×4 shifted mesh, with Gaussian smearing of 0.2 eV extrapolated to none. The denser mesh is 6×6×6 shifted, with r²SCAN's density held, so VASP warns of its stress and forces, which aren't used. The ratios of the host's axes are r²SCAN's in our DFT code, another code. The potential relaxed 42 placings of the pair, and r²SCAN 5 of those: the nearest few, and the potential's lowest. So a lower form, or a bound one further apart, can have been missed. Of the forms that the potential's lowest led to, 1 lay over 0.12 eV above r²SCAN's lowest at the relaxations' settings, and went no further. Sites are compared without the correction for images, with a replaced atom going to the bulk. Alone, Ti was first relaxed without spin, and then given a starting moment in the final point. No lone moment over 0.15 μB lasted, and the pairs ran without spin. A run with spin began with a few cycles of PBEsol+U, which aren't meant to converge, so that its moments started full. No value has a U.", "definitions": "A binding energy is the total energy of the two lone guests' cells, less that of the pair's cell and the perfect one, so it's positive where they attract. It's corrected for each cell's elastic energy with its periodic images, by point dipoles in an anisotropic continuum, from r²SCAN's stresses and stiffness in all three methods. Each guest is on the site that r²SCAN found lowest for it alone, of those listed as tried, and may shift in a pair. Only the lowest place of each sort is given, and another, such as a second kind of void, can lie within 0.03 eV. The host lacks only the atoms that the guests replace. No further vacancy, antisite or third guest takes part, and nothing precipitates, though any of those may lie far lower. Spins are collinear, with no spin–orbit coupling. A relaxation volume is that by which the free crystal would swell, and a moment is that in the atom's own sphere. A guest's neighbours are the host's atoms up to 0.35 Å beyond its nearest. A lone guest's offset of under 0.1 Å from its site may only be left from a shaken start.", "lab_check": "Pairs of a substitutional and an interstitial guest missed our mark against measurements. For O with Ti, V and Ta in Nb, r²SCAN binds too weakly by 0.19, 0.14 and 0.24 eV (27, 25 and 80%), so its mean error is 37% of their mean binding, where the mark was 30%. The signs and the order are right. Those measurements (Lauf and Altstetter, Acta Metall. 27, 1979) rest on a model of trapping in alloys of a few per cent. No other host, and no interstitial but O, was checked.", "known_errors": "The cell's size is probably the largest error. Going from 108 to 256 atoms moved r²SCAN's binding energy of the closest pair by 0.004 eV (2%) for Al–Al in Cu and 0.005 (10%) for Cu–Cu in Al, but by 0.08 (48%) for Ti–O in Al, whose greatest fell by 0.06 (60%). So one of under about 0.1 eV may be the cell's, even where the methods agree. Relaxing at the coarser settings can leave 0.02 eV, which is 20% of a weak binding of 0.1 eV. In five cases, denser meshes moved r²SCAN's by up to 0.024 eV (at most 14% of a case's largest), and the other two methods', with the shared correction, by up to 0.04 (at most 42%). In two, a higher cutoff with harder datasets moved them by up to 0.008 eV (5%). Those tests moved a lone guest's relaxation volume by up to 1.3 Å³ (20%). A harder search with the same potential, from another seed, found no lower pair in 6 of 6 cases. All these tests were in Al or Cu, but for one of the self-consistent mesh in Mo. Halving the smearing moves a binding energy by 0.005 eV on average (5% of a weak one), and by up to 0.025. No second code has repeated these values.", "host's_volume_per_atom_Å³": {"r²SCAN": 13.56, "PBEsol": 13.33, "RPBE": 13.97}, "lone_guests_in_r²SCAN": {"Ti": {"site": "in place of Ru", "neighbours_Å": "6 Ru at 2.66, 6 Ru at 2.73", "off_its_site_Å": 0.0, "Bader_charge": 1.43, "moment_μB": 0.0, "relaxation_volume_Å³": 1.8, "principal_elastic_dipoles_eV": [3.2, 3.2, 5.5]}, "O": {"site": "between the sites", "other_sites_tried_eV_above_it": {"off-centre in a vacancy of Ru": 0.26}, "neighbours_Å": "1 Ru at 1.88, 3 Ru at 1.91", "Bader_charge": -0.96, "relaxation_volume_Å³": 11.0, "principal_elastic_dipoles_eV": [19.2, 19.2, 32.4]}}, "pairs": [{"distance_Å": 1.83, "binding_energy_eV": {"r²SCAN": 1.051, "PBEsol": 1.05, "RPBE": 0.984}, "of_which_the_corrections_eV": {"for_images": 0.005, "to_the_densest_mesh": -0.045}, "r²SCAN": {"shared_neighbours": 0, "change_in_relaxation_volume_Å³": -1.0, "host's_largest_move_Å": 0.21, "Ti": {"neighbours_Å": "3 Ru at 2.45, 6 Ru at 2.78", "off_its_site_Å": 0.37, "Bader_charge": 1.5}, "O": {"neighbours_Å": "3 Ru at 1.91", "Bader_charge": -1.03}}}, {"distance_Å": 1.86, "binding_energy_eV": {"r²SCAN": 1.031, "PBEsol": 1.023, "RPBE": 0.967}, "of_which_the_corrections_eV": {"for_images": 0.006, "to_the_densest_mesh": -0.038}, "r²SCAN": {"shared_neighbours": 0, "change_in_relaxation_volume_Å³": -0.9, "host's_largest_move_Å": 0.34, "Ti": {"neighbours_Å": "2 Ru at 2.55, 2 Ru at 2.58, 2 Ru at 2.72, 3 Ru at 2.76", "off_its_site_Å": 0.22, "Bader_charge": 1.5}, "O": {"neighbours_Å": "1 Ru at 1.88, 2 Ru at 1.91", "Bader_charge": -1.04}}}, {"distance_Å": 2.74, "binding_energy_eV": {"r²SCAN": 0.05, "PBEsol": 0.071, "RPBE": 0.051}, "of_which_the_corrections_eV": {"for_images": 0.02, "to_the_densest_mesh": -0.037}, "r²SCAN": {"shared_neighbours": 3, "change_in_relaxation_volume_Å³": -0.1, "host's_largest_move_Å": 0.34, "Ti": {"neighbours_Å": "3 Ru at 2.65, 3 Ru at 2.70, 6 Ru at 2.76", "off_its_site_Å": 0.02, "Bader_charge": 1.41}, "O": {"neighbours_Å": "1 Ru at 1.89, 3 Ru at 1.90", "Bader_charge": -0.97}}}, {"distance_Å": 3.13, "binding_energy_eV": {"r²SCAN": 0.022, "PBEsol": 0.044, "RPBE": 0.027}, "of_which_the_corrections_eV": {"for_images": 0.018, "to_the_densest_mesh": -0.032}, "r²SCAN": {"shared_neighbours": 2, "change_in_relaxation_volume_Å³": 0.0, "host's_largest_move_Å": 0.38, "Ti": {"neighbours_Å": "1 Ru at 2.62, 1 Ru at 2.65, 1 Ru at 2.67, 1 Ru at 2.69, 2 Ru at 2.70, 1 Ru at 2.71, 1 Ru at 2.72, 1 Ru at 2.74, 2 Ru at 2.75, 1 Ru at 2.77", "off_its_site_Å": 0.04, "Bader_charge": 1.42}, "O": {"neighbours_Å": "1 Ru at 1.87, 3 Ru at 1.91", "Bader_charge": -0.96}}}], "greatest_binding_energy_of_these_eV": {"r²SCAN": 1.051, "PBEsol": 1.05, "RPBE": 0.984}, "the_methods'_agreement": {"the_closest_form": "attracts in r²SCAN, PBEsol and RPBE", "each_method's_lowest_form": "attracts in r²SCAN, PBEsol and RPBE", "methods_that_prefer_another_form_than_r²SCAN's_by_over_0.02_eV": "none"}, "pairing_constant": {"about": "The number of pairs over the product of the lone guests' numbers, all three counted per host atom, in a dilute solution at equilibrium. It's summed over the listed forms that bind, each by its number of orientations, and has no vibrational or magnetic entropy, so it's good only to an order of magnitude at best. It's less sure where a lone guest rattles on its site, as F does in Cu, whose 24 orientations could as well count as one. The guests may not move fast enough to reach it.", "log10_at_100_°C": {"r²SCAN": 14.6, "PBEsol": 14.5, "RPBE": 13.7}, "log10_at_400_°C": {"r²SCAN": 8.4, "PBEsol": 8.3, "RPBE": 7.9}}, "atoms_near_r²SCAN's_lowest_pair_Å": "Ti 0.00 0.00 0.00; O 0.00 0.00 -1.83; Ru 1.51 -0.87 -2.61; Ru 0.00 1.74 -2.61; Ru -1.51 -0.87 -2.61; Ru 1.41 -0.81 1.83; Ru 0.00 1.62 1.83; Ru -1.41 -0.81 1.83; Ru -1.38 2.38 -0.35; Ru 1.37 -2.39 -0.35; Ru 2.75 0.01 -0.35; Ru 1.38 2.38 -0.35; Ru -2.75 0.01 -0.35; Ru -1.37 -2.39 -0.35; Ru 0.00 0.00 -4.67; Ru 2.71 1.57 -2.51; Ru -2.71 1.57 -2.51; Ru 0.00 -3.13 -2.51", "doubts": ["Some of these results are doubtful; see the notes after them."], "notes_on_the_results": {"doubts": ["At 2.74 and 3.13 Å, the correction to the densest mesh is over half the size of r²SCAN's binding energy, and a denser one could change it again. The methods share that correction, so their agreement doesn't test it."]}, "run_times": ["a reference's energy against its size, by r²SCAN in VASP (2 atoms): 155 s on 32 vCPUs (AMD EPYC).", "a reference's energy against its size, by PBEsol in VASP (2 atoms): 89 s on 32 vCPUs (AMD EPYC).", "a reference's energy against its size, by RPBE in VASP (2 atoms): 108 s on 32 vCPUs (AMD EPYC).", "a relaxation by r²SCAN at the quick settings, in VASP, 12 runs (96 to 97 atoms): 1,445 to 12,774 s each on 32 vCPUs (AMD EPYC, Intel Xeon).", "the strained host, for its stiffness, by r²SCAN in VASP, 6 runs (2 atoms): 556 to 1,048 s each on 32 vCPUs (AMD EPYC).", "tests of the perfect cell for a distortion and a moment, by r²SCAN in VASP (96 atoms): 9,716 s on 32 vCPUs (AMD EPYC).", "a single point by r²SCAN at the final settings, and on a denser mesh with its density held, in VASP, 8 runs (96 to 97 atoms): 3,997 to 23,740 s each on 32 vCPUs (AMD EPYC, Intel Xeon).", "a search with the learned potential PET-MAD, 6 runs: 31 to 141 s each on 8 vCPUs (AMD EPYC, Intel Xeon).", "a single point by PBEsol at the final settings, in VASP, 7 runs (96 to 97 atoms): 826 to 4,770 s each on 32 vCPUs (AMD EPYC, Intel Xeon).", "a single point by RPBE at the final settings, in VASP, 7 runs (96 to 97 atoms): 623 to 3,326 s each on 32 vCPUs (AMD EPYC, Intel Xeon)."]}